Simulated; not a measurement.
{"formula": "P4S3", "space_group": "Pnma", "property": "relaxed structure and ground state", "method": {"name": "r²SCAN+D4", "program": "dft", "in_general": "The crystal is relaxed with density functional theory in a plane-wave PAW code, using r²SCAN+D4, with spin. That is r²SCAN, a meta-GGA functional, with the D4 correction for dispersion forces. DFT starts from a learned potential's guess (PET-MAD or PET-OMat) where that lies near the starting structure, and from the starting structure too where the guess goes far. A few collinear magnetic orders are tried wherever a moment survives, and the relaxation keeps the starting symmetry unless such an order lowers it. All this is at 0 K, for perfectly ordered crystals, without zero-point energy, spin–orbit coupling or a Hubbard U. D4 adds an attraction between pairs of atoms, whose strength goes by their elements, their numbers of neighbours and their estimated charges, and a term for triples. For many elements the pairs' strength can change abruptly with the number of neighbours, which put steps of up to 40 meV per atom in the energies of their measured crystals as we scaled the cells. Such steps turned up with Be, Na, Mg, K, Ca, Cr, Mn, Fe, Co, Ni, Rb, Sr, Tc, Ru, Pd, In, Sn, Cs, Ba, Eu, Re, Os, Tl and Pb, though seldom with some of them. Smaller ones, of up to about 7 meV per atom, also turned up with some of the other elements, most often Mo and W."}, "structure": {"cell": {"a": 10.477, "b": 9.603, "c": 13.778}, "sites": [["P", "4c", 0.02, 0.25, 0.0059], ["P", "4c", 0.0782, 0.25, 0.2408], ["P", "4c", 0.2119, 0.25, 0.6804], ["P", "4c", 0.4661, 0.25, 0.9691], ["P", "8d", 0.0481, 0.1337, 0.7466], ["P", "8d", 0.2322, 0.1332, 0.1621], ["S", "4c", 0.1674, 0.25, 0.5318], ["S", "4c", 0.4267, 0.25, 0.3583], ["S", "8d", 0.0662, 0.5821, 0.3728], ["S", "8d", 0.148, 0.083, 0.029]], "relaxed_in": "r²SCAN+D4", "starting_structure": "a calculated one from the Materials Project", "before_relaxation": {"space_group": "Pnma", "cell": {"a": 10.702, "b": 9.864, "c": 14.258}, "sites": [["P", "4c", 0.0228, 0.25, 0.0097], ["P", "4c", 0.0797, 0.25, 0.2358], ["P", "4c", 0.208, 0.25, 0.6789], ["P", "4c", 0.4683, 0.25, 0.965], ["P", "8d", 0.048, 0.137, 0.7428], ["P", "8d", 0.2301, 0.1366, 0.16], ["S", "4c", 0.1651, 0.25, 0.5357], ["S", "4c", 0.4315, 0.25, 0.3595], ["S", "8d", 0.0634, 0.5868, 0.3724], ["S", "8d", 0.1475, 0.0875, 0.0318]]}}, "values": {"volume_Å3_per_atom": 24.75, "density_g_per_cm3": 2.11, "formation_energy_eV_per_atom": -0.152, "band_gap_eV": 2.73, "least_direct_gap_eV": 2.74, "magnetic_order": "none"}, "notes_on_the_results": {"notes": ["Relaxed P₄S₃: space group Pnma, 56 atoms in the primitive cell, 24.75 Å³ per atom, 2.11 g/cm³", "Neighbours: P1 and P4 have 3 S at 2.11 to 2.12 Å. P2, P3, P5 and P6 have 1 S at 2.09 to 2.10 Å and 2 P at 2.23 to 2.24 Å. S1, S2, S3 and S4 have 2 P at 2.09 to 2.12 Å (103° apart).", "The strongest bonds, judged by their lengths, form separate P₄S₃ groups, and the shortest contact between those is P–S at 3.57 Å.", "DFT ends in this structure both from the starting structure and from a learned potential's guess.", "Formation energy: −0.152 eV per atom, from black P (space group Cmce; measured enthalpies usually start from red P or else from white P, which lies higher) and orthorhombic S₈ (space group Fddd).", "Magnetism: no moments survive from a start with parallel spins.", "Band gap (r²SCAN+D4): 2.73 eV, indirect, from Γ to a point near k = (0, 0.32, 0). At their nearest, the two edges' k-points lie 0.21 Å⁻¹ apart. The least direct gap is 2.74 eV, at a point near k = (0, 0.39, 0). Here k is in the reciprocal axes of the conventional cell."]}, "run_times": {"this_calculation": ["The learned potential PET-MAD, first guess at the structure, which DFT may not use (56 atoms): 13 s on 4 vCPUs (Intel Xeon).", "r²SCAN+D4 single point, 2 runs (56 atoms, 8 k-points, spin-polarised): 19 to 20 s each on 16 vCPUs (AMD EPYC).", "r²SCAN+D4 relaxation, 5 runs (56 atoms): from 13 s (4 k-points, 6 steps) to 35 s (8 k-points, 9 steps) on 16 vCPUs, summing to 1.9 min.", "r²SCAN+D4 single point with band energies, 4 runs (56 atoms, 8 k-points): from 12 s (bands at 7 k-points) to 53 s (bands at 53 k-points) on 16 vCPUs, summing to 1.9 min.", "Together these used 72 vCPU-minutes."]}}